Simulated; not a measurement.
{"formula": "Ag2ZnSiS4", "space_group": "Pc", "property": "relaxed structure and formation energy", "method": {"name": "r²SCAN", "program": "dft", "known_error": "On compounds other than oxides and halides in our tests, it missed measured formation enthalpies by 0.06 eV per atom and volumes by 1.6% on average. Its competing phases and elements may have used one too. Put on one zero, their energies agreed within 0.13 meV per atom in nine of ten, but about one magnetic run in fifty ended in another state."}, "notes": ["A learned potential took the relaxation's first steps, and DFT finished it. No distortion of lower symmetry was looked for, except any that an order of spins or orbitals brings, so the crystal may be unstable against one.", "The hull is built from a list of measured and predicted phases of these elements, in the same method. Most of those were relaxed by a learned potential and then loosely by DFT, which in a few left the potential's cell as it was.", "In our tests the cohesive energies of 22 transition metals missed by 0.4 eV per atom on average, and a compound carries its elements' errors in proportion.", "A label such as Ag1 counts that element's sites, in the structure's order.", "The formation energy is relative to fcc Ag, hcp Zn, diamond Si and orthorhombic S₈.", "Our list of phases has no other structure of this formula, so none was compared.", "r²SCAN puts Cu's and Ag's filled d levels too high, so such a compound's gap is typically 0.6 to 1.1 eV too narrow, and can close."], "structure": {"cell": {"a": 6.427, "b": 6.553, "c": 10.163, "beta": 128.8}, "sites": [["Ag", "2a", 0, 0.1536, 0], ["Ag", "2a", 0.234, 0.3205, 0.7475], ["Zn", "2a", 0.7418, 0.3142, 0.242], ["Si", "2a", 0.4979, 0.184, 0.4951], ["S", "2a", 0.1529, 0.1994, 0.4816], ["S", "2a", 0.4096, 0.3156, 0.2733], ["S", "2a", 0.6124, 0.1265, 0.0075], ["S", "2a", 0.8166, 0.3406, 0.7188]], "relaxed_in": "r²SCAN", "before_relaxation": {"source": "a calculated one from the Materials Project", "space_group": "Pc", "cell": {"a": 6.428, "b": 6.566, "c": 10.136, "beta": 128.91}, "sites": [["Ag", "2a", 0, 0.1523, 0], ["Ag", "2a", 0.2344, 0.3206, 0.7487], ["Zn", "2a", 0.741, 0.3147, 0.242], ["Si", "2a", 0.4976, 0.1839, 0.4953], ["S", "2a", 0.1532, 0.1989, 0.4819], ["S", "2a", 0.4086, 0.3166, 0.2731], ["S", "2a", 0.6134, 0.1254, 0.0075], ["S", "2a", 0.8171, 0.3408, 0.7193]]}}, "values": {"formation_energy_eV_per_atom": -0.615, "energy_above_hull_meV_per_atom": 0, "cohesive_energy_eV_per_atom": 3.58, "band_gap_eV": 2.25, "gap_is_direct": false, "least_direct_gap_eV": 2.36, "density_g_per_cm3": 4.36, "volume_Å3_per_atom": 20.85, "magnetic_order": "none", "dimensions_of_bonding": 3, "is_polar": true, "nearest_neighbours_Å": {"Si–S": 2.13, "Zn–S": 2.32, "Ag–S": 2.51}, "neighbours": {"Ag1": "4 S (1 at 2.55, 2 at 2.57 and 1 at 2.61 Å) [AgS₄ tetrahedron, angles 106 to 116°]", "Ag2": "4 S (1 at 2.51, 2 at 2.54 and 1 at 2.58 Å) [AgS₄ tetrahedron, angles 101 to 114°]", "Zn": "4 S at 2.32 to 2.36 Å [ZnS₄ tetrahedron, angles 104 to 113°]", "Si": "4 S (1 at 2.13 and 3 at 2.14 Å) [SiS₄ tetrahedron]", "S1, S2, S3 and S4": "1 Si at 2.13 to 2.14 Å, 1 Zn at 2.32 to 2.36 Å and 2 Ag at 2.51 to 2.61 Å"}, "shortest_distances_of_other_pairs_Å": {"Ag–Ag": 3.67, "Ag–Zn": 3.68, "Ag–Si": 3.8, "Zn–Si": 3.81}, "lowest_mixture_of_other_formulas": [{"formula": "Ag10Si3S11", "space_group": "P-1", "share_of_atoms": 0.6, "formation_energy_eV_per_atom": -0.4, "structure_is_from": "the Materials Project"}, {"formula": "ZnS", "space_group": "F-43m", "share_of_atoms": 0.25, "formation_energy_eV_per_atom": -0.982, "structure_is_from": "the Materials Project"}, {"formula": "SiS2", "space_group": "Ibam", "share_of_atoms": 0.15, "formation_energy_eV_per_atom": -0.759, "structure_is_from": "the Materials Project"}], "energy_above_that_mixture_meV_per_atom": -15}, "measured": ["The measured optical gap is 3.28 eV, at an unstated temperature, by diffuse reflectance spectroscopy, taken here to be of the form with space group Pc (Brunetta et al., Journal of Alloys and Compounds, 2012).", "Measured: band gap 3.28 eV (monoclinic, direct).", "Measured: density 4.366 g/cm³ (monoclinic, calculated from X-ray cell)."], "notes_on_the_results": {"notes": ["Through its 4 S, each Ag shares corners with 4 Ag (Ag–S–Ag 92 to 105°), 4 Zn and 4 Si. Through its 4 S, Zn shares corners with 8 Ag and 4 Si. Through its 4 S, Si shares corners with 8 Ag and 4 Zn.", "The relaxed crystal is itself among the listed phases, one from the Materials Project, and the Materials Project or the COD lists a sample in its space group.", "No moments survive from a start with parallel spins.", "The band gap is indirect, from the zone-boundary point k = (0, 0.5, 0) to Γ. The least direct gap lies at Γ. Here k is in the reciprocal axes of the conventional cell."]}, "run_times": {"relaxation_and_ground_state": ["r²SCAN single point (16 atoms, 36 k-points, spin-polarised): 26 s on 4 vCPUs (AMD EPYC).", "r²SCAN single point (16 atoms, 120 k-points): 10 s on 16 vCPUs (AMD EPYC).", "r²SCAN relaxation (16 atoms, 36 k-points, 4 steps): 7 s on 16 vCPUs (AMD EPYC).", "r²SCAN single point with band energies (16 atoms, 36 k-points, bands at 74 k-points): 14 s on 16 vCPUs (AMD EPYC).", "r²SCAN single point with band energies (16 atoms, 36 k-points, bands at 10 k-points): 20 s on 4 vCPUs (AMD EPYC).", "Together these used 11 vCPU-minutes."]}}